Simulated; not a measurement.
{"formula": "Mg17RhAl11", "space_group": "Cm", "property": "Bader charges", "method": {"name": "r²SCAN, with Bader's analysis of the density", "program": "our DFT code", "known_error": "In our tests on over 100 crystals, our DFT code's and VASP's mean charges of an element differed by 0.01 e in the median, and by about 0.3 e at most, in perchlorates, where our DFT code's match a calculation with all the electrons."}, "notes": ["Sites are numbered by element in the order of the structure's list, and are given only where an element's atoms differ by 0.05 e or more.", "A Bader charge is not an oxidation state: in a salt it's usually smaller, and in an alloy it also counts how the atoms share the space.", "Our own script averages the atoms' charges, and gives any maximum of the density on a bond between two like atoms of a non-metal or metalloid to those atoms.", "Electrons between the atoms, as in an electride, count as an atom's unless the density has a maximum there."], "values": {"mean_charges_e": {"Mg": 1.4, "Rh": -4.54, "Al": -1.75}, "charges_of_unlike_sites_e": {"Mg1": 1.55, "Mg2": 1.46, "Mg3": 1.36, "Mg4": 1.39, "Mg5": 1.4, "Mg6": 1.35, "Mg7": 1.39, "Mg8": 1.36, "Mg9": 1.44, "Mg10": 1.42, "Mg11": 1.36, "Al1": -1.19, "Al2": -1.88, "Al3": -1.3, "Al4": -2.05, "Al5": -1.94, "Al6": -1.86}, "mean_basin_volumes_Å3": {"Mg": 7.9, "Rh": 47.3, "Al": 34.3}}, "structure": {"cell": {"a": 10.398, "b": 14.766, "c": 8.893, "beta": 125.02}, "sites": [["Mg", "2a", 0, 0, 0], ["Mg", "2a", -0.0016, 0, 0.6357], ["Mg", "2a", 0.3198, 0, 0.7055], ["Mg", "2a", 0.3534, 0, 0.3413], ["Mg", "2a", 0.616, 0, 0.2783], ["Mg", "4b", 0.0181, 0.3019, 0.3106], ["Mg", "4b", 0.0475, 0.3605, 0.9969], ["Mg", "4b", 0.2027, 0.2003, 0.6807], ["Mg", "4b", 0.3315, 0.3328, 0.0036], ["Mg", "4b", 0.342, 0.3448, 0.3837], ["Mg", "4b", 0.4427, 0.1578, 0.595], ["Rh", "2a", 0.8277, 0, 0.1818], ["Al", "2a", 0.6454, 0, 0.8382], ["Al", "4b", -0.002, 0.1819, 0.8084], ["Al", "4b", 0.0858, 0.0903, 0.3568], ["Al", "4b", 0.1869, 0.1826, 0.1841], ["Al", "4b", 0.2256, 0.4086, 0.6301], ["Al", "4b", 0.276, 0.0897, 0.9917]], "relaxed_in": "r²SCAN", "starting_structure": "a calculated one from the Materials Project"}, "ground_state": {"method": "r²SCAN", "program": "our DFT code", "energy_above_hull_meV_per_atom": 20, "magnetic_order": "none"}, "run_times": {"this_property": ["Our DFT code, r²SCAN single point with Bader charges (29 atoms, 180 k-points): 53 s on 16 vCPUs (AMD EPYC)."]}}